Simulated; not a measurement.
{"material": "amorphous As₃₈Se₆₂", "family": "selector and phase-change alloys", "design": {"base": "Se", "second": "As", "second_percent": 38, "third": null, "third_percent": 0, "fourth": null, "fourth_percent": 0}, "nominal_atomic_percent": {"As": 38.0, "Se": 62.0}, "method": "A learned potential (a NEP) cooled 6 melts of about 100 atoms (starting temperature 1200 K) at 0.7 K/ps, under 0.3 GPa, and another, PET-MAD, annealed them. r²SCAN+rVV10 then relaxed each glass's atoms and volume at 0 K. The melts were cooled under a load, which was chosen to bring six trial glasses near their measured densities. So fast a quench leaves more disorder than a real glass has, and the composition may really crystallise or unmix. VASP then calculated the cells in r²SCAN+rVV10 at one k-point, without spin. A learned potential proposes how the ions follow a strain or a field, and directions in which it slides are pinned. That can leave one cell's modulus a fifth too high. The moduli are Voigt's averages, an upper bound. Neighbours are counted within 0.4 Å of the sum of their covalent radii but not across four-membered rings, and their means are over the atoms. The mean bond length averages each kind of bond's median. The formation energy is from the elements' crystals and molecules, with no correction. The electrons' responses are plain r²SCAN's. The spectrum is of independent electrons on a finer mesh, with the empty bands raised by HSE06's shift. Tauc's line is fitted where α is 100,000 to 400,000 per cm. The index is at 1550 nm, from that spectrum alone. The index leaves out the defects' absorption, below the Tauc gap or under 0.25 eV in r²SCAN. A nearly gapless cell's index can be a fifth from the others'.", "check_against_measurements": {"summary": "Against measurements on chalcogenide films and glasses, this method's mean error, and its root-mean-square error in a change, were: density 3% low and 4% (32 cases, and 1 with no value); Young's modulus 14% low and 20% (32 cases); index 7% high and 11% (18 cases); dielectric constant κ 4% high and 24% (8 cases, and 2 with no value); Tauc gap 22% low and 29% (27 cases). Over amorphous materials of all sorts, they were 1% high and 2% for 50 bond lengths, and 1% high and 13% for 53 coordination numbers. Between like materials the Tauc gap did no better than predicting no change. There were too few cases to judge dielectric constant κ. No formation energy or thermal conductivity was compared.", "properties": {"density": {"bar": "met", "least_change_taken_as_resolved": "10%"}, "Young's modulus": {"bar": "missed, with an error in a change of 20%, against a bar of 13% and 44% for predicting no change", "least_change_taken_as_resolved": "22%"}, "refractive index": {"bar": "missed, with an error in a change of 11%, against a bar of 3.5% and 22% for predicting no change", "least_change_taken_as_resolved": "13%"}, "mean bond length": {"bar": "missed, with an error in a change of 2.7% among films, against a bar of 2% and 22% for predicting no change", "least_change_taken_as_resolved": "4%"}, "mean coordination number": {"bar": "missed, with an error in a change of 13% (15% among films), against a bar of 10% and 69% for predicting no change", "least_change_taken_as_resolved": "17%"}}, "failed": {"Tauc gap, between like materials": "an error in a change of 29%, against a bar of 9% and 24% for predicting no change"}}, "remarks": ["Tauc's line is fitted to the cells' mean r²SCAN spectrum of independent electrons, raised by that much, where α is 100,000 to 400,000 cm⁻¹."], "density_g_per_cm3": {"mean": 4.422, "standard_error": 0.006, "cells": 6}, "youngs_modulus_gpa": {"mean": 14.038, "standard_error": 0.693, "cells": 6}, "refractive_index": {"mean": 2.862, "standard_error": 0.015, "cells": 4}, "static_dielectric_constant": {"mean": 11.34, "standard_error": 0.063, "cells": 3}, "tauc_gap_ev": {"mean": 1.544, "standard_error": 0.04, "cells": 4}, "mean_coordination": {"mean": 2.377, "standard_error": 0.003, "cells": 6}, "mean_bond_length_angstrom": {"mean": 2.424, "standard_error": 0.001, "cells": 6}, "formation_energy_ev_per_atom": {"mean": -0.031, "standard_error": 0.002, "cells": 6}, "neighbours": {"As": {"As": {"number": 0.149, "median_distance_angstrom": 2.525}, "Se": {"number": 2.851, "median_distance_angstrom": 2.426}}, "Se": {"As": {"number": 1.747, "median_distance_angstrom": 2.426}, "Se": {"number": 0.247, "median_distance_angstrom": 2.352}}}, "spectrum": {"note": "Near and below the gap it includes the defect states that so fast a quench leaves.", "photon_energy_ev": [0.5, 1.0, 1.5, 2.0, 2.5, 3.0, 3.5, 4.0, 4.5], "epsilon_2": [0.0, 0.611, 0.181, 1.666, 4.997, 7.918, 9.334, 10.004, 9.93]}, "notes_on_the_results": {"remarks": ["Cell 3 gave no response to a field. Its gap in r²SCAN is under 0.25 eV, which is too narrow for a finite field.", "HSE06's highest filled and lowest empty levels at Γ, which may be a defect's, lie 1.72, 1.54, 0.16, 1.69 eV apart in the cells. It puts the six levels on each side of the gap 0.49 eV further apart, on average, than r²SCAN does.", "The cells' own indices are 2.837, 2.896, 2.836, 2.879, and those cells' mean density is 4.422 g/cm³."]}, "run_times": ["melt and quench on a learned NEP in LAMMPS, and an anneal on PET-MAD-S 1.6, 6 runs (100 atoms): 657 to 1,009 s each on 4 vCPUs (AMD EPYC, Intel Xeon).", "r²SCAN+rVV10 relaxation in VASP, 6 runs (100 atoms): 292 to 2,862 s each on 16 vCPUs (AMD EPYC, Intel Xeon).", "r²SCAN response to a field in VASP, 3 runs (100 atoms): 1,009 to 1,067 s each on 16 vCPUs (Intel Xeon).", "r²SCAN+rVV10 force constants in VASP, 3 runs (100 atoms): 443 to 638 s each on 16 vCPUs (AMD EPYC, Intel Xeon).", "r²SCAN+rVV10 elastic constants in VASP, 6 runs (100 atoms): 639 to 935 s each on 16 vCPUs (AMD EPYC, Intel Xeon).", "HSE06 levels in VASP, 4 runs (100 atoms): 150 to 204 s each on 16 vCPUs (Intel Xeon).", "r²SCAN optical spectrum in VASP, 4 runs (100 atoms): 371 to 1,327 s each on 16 vCPUs (AMD EPYC, Intel Xeon).", "r²SCAN response to a field in VASP, with no result: 55 s on 16 vCPUs (Intel Xeon)."]}